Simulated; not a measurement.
{"formula": "Ca2RhTaO6", "space_group": "P2_1/c", "property": "effective masses", "method": {"name": "r²SCAN without spin–orbit coupling or phonons, as the bare bands' conductivity masses, averaged over each edge's carriers at 300 K", "program": "The DFT code and BoltzTraP2 26.3.1"}, "notes": ["A carrier's mass is the harmonic mean over directions.", "The distance to the next band is the least at one k-point, among the states within 0.1 eV of the edge.", "Spin–orbit coupling on its heavy atoms can change the masses markedly.", "Coordinates of k are in the reciprocal axes of the conventional cell.", "The remaining notes are on the crystal's structure and ground state.", "In our tests on compounds of Rh, Ir, Pd, Pt or Au with oxygen or a halogen, the gap in r²SCAN was typically 30 to 50% narrower than HSE06's, which may itself be too wide."], "caution": "Some of these results are doubtful; see the notes after them.", "structure": {"cell": {"a": 5.423, "b": 5.577, "c": 9.406, "beta": 124.59}, "sites": [["Ca", "4e", 0.2341, 0.0529, 0.7475], ["Rh", "2a", 0, 0, 0], ["Ta", "2d", 0.5, 0, 0.5], ["O", "4e", 0.1602, 0.1994, 0.4549], ["O", "4e", 0.2525, 0.7098, 0.45], ["O", "4e", 0.3466, 0.0283, 0.2535]], "relaxed_in": "r²SCAN", "starting_structure": "a calculated one from the Alexandria database"}, "values": {"electron_mass_mₑ": 0.69, "electron_masses_by_direction_mₑ": {"at 7° from the normal to the ab plane": 0.55, "along b": 0.8, "at 7° from a": 0.81}, "electron_density_of_states_mass_mₑ": 1.2, "effective_density_of_conduction_states_at_300_K_per_cm3": 3.2e+19, "conduction_bottom_at": "Γ", "distance_to_the_next_conduction_band_eV": 0.0, "hole_mass_mₑ": 4.1, "hole_masses_by_direction_mₑ": {"at 9° from the normal to the ab plane": 3.6, "along b": 4.2, "at 9° from a": 4.8}, "hole_density_of_states_mass_mₑ": 12, "effective_density_of_valence_states_at_300_K_per_cm3": 1e+21, "valence_top_at": "near k = (0.4, 0.41, −0.32)", "distance_to_the_next_valence_band_eV": 0.0}, "ground_state": {"method": "r²SCAN", "program": "dft", "energy_above_hull_meV_per_atom": 2, "magnetic_order": "none"}, "notes_on_the_results": {"notes": ["HSE06 puts the valence top at zone-boundary point k = (0.5, 0.5, −0.5), so the holes' masses may differ from these.", "The gap of these bands, 1.57 eV, is well under HSE06's with spin–orbit coupling, 2.93, but HSE06 can overstate the gaps of such compounds, so either may be the nearer."], "on_the_method": {"known_error": "We have no test on bands as narrow as its holes', whose masses depend strongly on the functional, and whose real carriers often hop as small polarons."}}, "run_times": {"this_property": ["r²SCAN single point with band energies, 5 runs (20 atoms, 36 k-points): from 12 s (bands at 275 k-points) to 25 s (bands at 320 k-points) on 16 vCPUs (AMD EPYC), summing to 93 s.", "r²SCAN single point with band energies, 2 runs (20 atoms, 36 k-points): 12 s (bands at 1 k-point) and 17 s (bands at 22 k-points) on 4 vCPUs (AMD EPYC).", "BoltzTraP2, band interpolation and Boltzmann transport (20 atoms, 9 bands, 603 irreducible k-points): 25 s on 4 vCPUs (AMD EPYC).", "Together these used 28 vCPU-minutes."]}}